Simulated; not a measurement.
{"formula": "Ti5Si3", "space_group": "P6_3/mcm", "property": "relaxed structure and ground state", "method": {"name": "rVV10", "program": "VASP 6.6.1", "in_general": "The crystal is relaxed with density functional theory in VASP, a plane-wave PAW code, using rVV10, a nonlocal van der Waals functional, with spin. DFT starts from a learned potential's guess (PET-MAD or PET-OMat) where that lies near the starting structure, and from the starting structure too where the guess goes far. A few collinear magnetic orders are tried wherever a moment survives, and the relaxation keeps the starting symmetry unless such an order lowers it. All this is at 0 K, for perfectly ordered crystals, without zero-point energy, spin–orbit coupling or a Hubbard U. VASP gives the energies, forces and stresses, and our own optimiser moves the atoms and the cell, with the stress corrected for the finite cutoff."}, "values": {"volume_Å3_per_atom": 15.54, "density_g_per_cm3": 4.32, "formation_energy_eV_per_atom": -0.686, "band_gap_eV": 0.0, "magnetic_order": "none"}, "structure": {"cell": {"a": 7.477, "c": 5.134}, "sites": [["Ti", "4d", "1/3", "2/3", 0], ["Ti", "6g", 0.2496, 0, 0.25], ["Si", "6g", 0.6079, 0, 0.25]], "relaxed_in": "rVV10", "starting_structure": "a measured one from the Crystallography Open Database", "before_relaxation": {"space_group": "P6_3/mcm", "cell": {"a": 7.465, "c": 5.162}, "sites": [["Ti", "4d", "1/3", "2/3", 0], ["Ti", "6g", 0.23, 0, 0.25], ["Si", "6g", 0.6, 0, 0.25]]}}, "measured": ["Measured at an unlisted temperature: a = 7.465 Å and c = 5.162 Å (Journal of Metals 3, 772, 1951; COD 1541130). The relaxed volume is 0.2% smaller. In the measured cell, the relaxed fractional coordinates put every atom within 0.15 Å of its measured place."], "notes_on_the_results": {"notes": ["Relaxed Ti₅Si₃: space group P6_3/mcm, 16 atoms in the primitive cell, 15.54 Å³ per atom, 4.32 g/cm³", "Neighbours: Ti1 has 8 Ti (2 at 2.57 and 6 at 3.13 Å) and 6 Si at 2.64 Å. Ti2 has 5 Si (2 at 2.57, 1 at 2.68 and 2 at 2.78 Å) and 10 Ti (4 at 3.13, 4 at 3.17 and 2 at 3.23 Å). Si has 9 Ti at 2.57 to 2.78 Å. The shortest Si–Si distance is 3.03 Å.", "Formation energy: −0.686 eV per atom, from hcp Ti (space group P6_3/mmc) and Si (space group Fd-3m).", "Magnetism: no moments. No lower state came from starting with parallel spins.", "Band gap (rVV10): none, so it is a metal. The density of states at the Fermi level, averaged over about 0.1 eV, is 0.57 per eV per atom."]}, "run_times": {"this_calculation": ["VASP, rVV10 single point, 4 runs (16 atoms): from 75 s (150 k-points, light settings) to 2.3 min (216 k-points) on 32 vCPUs, summing to 7.2 min.", "The learned potential PET-OMat, finite-difference Hessian to precondition DFT's relaxation, 2 runs (16 atoms): 9 to 11 s each on 4 vCPUs (AMD EPYC).", "VASP, rVV10 relaxation, 2 runs (16 atoms): 5.5 min (96 k-points, 4 steps) and 19 min (216 k-points, 3 steps) on 32 vCPUs (AMD EPYC).", "VASP, rVV10 single point with band energies (16 atoms, 216 k-points, bands at 68 k-points): 5.3 min on 32 vCPUs (AMD EPYC).", "Together these used 20 vCPU-hours."]}}